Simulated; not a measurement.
{"formula": "K3SbBr6", "space_group": "P2_1/c", "property": "orbital make-up of the electronic states", "method": {"name": "r²SCAN+rVV10, with Löwdin's projections of the states", "program": "our DFT code", "known_error": "In our tests on 61 crystals, our DFT code and VASP agreed within 0.05 eV on a centre and 1 point on a share nine times in ten, but another choice of orbitals often changes a share by 10 to 60% of itself, and typically moves a centre by 0.1 eV, or by 0.3 for an early metal's d and 0.7 for a metal's p."}, "notes": ["Our DFT code projects the states on free atoms' orbitals, made orthogonal by Löwdin's method, and our own script averages over energy, so counts and shares are approximate.", "A shell's centre is the mean energy of the middle 80% of its filled states, over all its element's atoms, and its marks are the means around their 10% and 90% points. Its count includes its share of the bonds, so a formally empty shell has one too.", "Energies are from the valence-band top, and states are counted down to −17 eV. A shell may have gaps between its marks, so its centre is a mean and needn't be a level. Weight in a distant band can pull a mark far out, and the centre too.", "The shares of the highest filled and the lowest empty state are means over any states that are degenerate with them. Those within 0.3 eV can differ, since a flatter band nearby can outweigh that state.", "The rest of the states lies in shells that aren't named, such as most elements' outer s, or in no orbital, as between the atoms. Most metals' empty p shells aren't projected on, so their neighbours' counts and shares take in part of that weight.", "These states are calculated without spin–orbit coupling, which would split Br 4p and Sb 5p.", "The remaining notes are on the crystal's structure and ground state.", "The gap of a halide in r²SCAN+rVV10 is typically 25 to 35% too narrow, by our tests.", "With spin–orbit coupling a gap in r²SCAN+rVV10 is usually too narrow, so it needn't be nearer the real one than the gap without."], "structure": {"cell": {"a": 7.504, "b": 8.365, "c": 13.139, "beta": 122.99}, "sites": [["K", "2a", 0, 0, 0], ["K", "4e", 0.206, 0.0974, 0.7473], ["Sb", "2d", 0.5, 0, 0.5], ["Br", "4e", 0.1317, 0.1685, 0.4406], ["Br", "4e", 0.2734, 0.7092, 0.4272], ["Br", "4e", 0.4081, 0.0532, 0.2652]], "relaxed_in": "r²SCAN+rVV10", "starting_structure": "a calculated one from the Open Quantum Materials Database"}, "values": {"filled_shells": {"K 3p": {"electrons_per_atom": 6.0, "centre_eV": -12.47, "lower_mark_eV": -12.5, "upper_mark_eV": -12.4}, "Sb 5s": {"electrons_per_atom": 2.0, "centre_eV": -7.31, "lower_mark_eV": -11.1, "upper_mark_eV": -0.1}, "Sb 5p": {"electrons_per_atom": 2.1, "centre_eV": null, "lower_mark_eV": null, "upper_mark_eV": -3.4}, "Br 4p": {"electrons_per_atom": 5.6, "centre_eV": -1.66, "lower_mark_eV": -3.2, "upper_mark_eV": -0.9}}, "shares_within_0.3_eV_of_the_valence_band_top_percent": {"Br 4p": 78, "Sb 5s": 20, "the rest": 2}, "shares_within_0.3_eV_of_the_conduction_band_bottom_percent": {"Sb 5p": 57, "Br 4p": 27, "the rest": 16}, "shares_of_the_highest_filled_state_percent": {"Br 4p": 79, "Sb 5s": 20, "the rest": 1}, "shares_of_the_lowest_empty_state_percent": {"Sb 5p": 57, "Br 4p": 21, "the rest": 21}}, "ground_state": {"method": "r²SCAN+rVV10", "program": "our DFT code", "energy_above_hull_meV_per_atom": 13, "magnetic_order": "none"}, "notes_on_the_results": {"notes": ["Part of Sb 5p lies far down, among the s bands, which pull its lower mark down to −12.5 eV, and can pull its centre too, which comes out at −4.21 eV, so neither is given as a value.", "The highest energy at which K 3p holds most of the states is −12.32 eV, and the next band begins 3.80 eV above that."]}, "run_times": {"this_property": ["Our DFT code, r²SCAN+rVV10 single point with density of states (20 atoms, 36 k-points, 280-point k-mesh for the density of states): 45 s on 16 vCPUs (AMD EPYC)."]}}